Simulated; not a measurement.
{"material": "amorphous Mg₀.₆Al₀.₄O₀.₇₃N₀.₃₁ on GaN", "family": "amorphous insulators on GaN and silicon carbide", "design": {"channel": "GaN", "host": "Mg", "guest": "Al", "share": 0.4, "nitrogen": 0.3}, "what": "one periodic stack of amorphous Mg₀.₆Al₀.₄O₀.₇₃N₀.₃₁ and GaN(0001), with two interfaces", "formula": "Al28Ga120Mg42H18N144O57", "method": "Quenched from the melt with the learned potential PET-MAD, and partly relaxed in r²SCAN with the channel's inner planes held. The barriers use this stack's line-up, HSE06 edges for the channel, and dielectric-dependent PBE0 edges for the vibrating glass. The channel is two mirrored halves, whose backs are capped with hydrogen and face each other across a gap.", "check_against_measurements": {"summary": "Barriers for holes were compared with 18 photoemission values from three groups, mostly of simple oxides on GaN. A change of insulator within one group's values was 0.63 eV off, against 1.03 eV for predicting no change, but among the metal oxides alone it was hardly better than predicting no change. Barriers for electrons failed the same check (1.6 eV off, no better than no change), and oxynitrides, the interface's own dipole and the other properties are unchecked.", "properties": {"barrier for holes": {"bar": "missed, with an error in a change of 0.63 eV, where 0.5 was allowed and predicting no change gives 1.03", "least_change_taken_as_resolved": "0.65 eV"}}, "failed": {"barrier for electrons": "an error in a change of 1.63 eV, against a bar of 0.50 and 1.60 for predicting no change"}}, "known_limit": "Against 12 measured cases on GaN and SiC, ten of this method's conduction edges were within about 0.8 eV, as often high as low. MgO's was about 3 eV too low, and that of an oxide of Al and Ti 1.5 eV too high. So a change in the barrier for electrons between insulators was no better than predicting none.", "caveats": ["By our own rule, a cell is partly crystallised if its cations' strongest Bragg peak is over half a perfect crystal's. Glassy ones have 0.15 to 0.4 of it, and some lie between.", "The hybrid's gaps of these glasses can miss those of real films by about 2 eV either way. Silica's is 9.9 eV against a measured 8.9 (Afanas'ev and Stesmans, 2000), and MgO's barriers on GaN are 2.3 eV for holes and 0.1 for electrons, against a measured 1.2 and 2.8 (Supardan and colleagues, 2019)."], "why_null": "On GaN, this method put the conduction edge about 3 eV too low for MgO, and 1.5 eV too high for an oxide of Al and Ti, so it gives no barrier for electrons for insulators like those.", "against_photoemission": "This very pair wasn't compared. In the check's MgO on GaN, the insulator's conduction edge over the channel's valence edge is 2.91 eV below one group's measured value, and the barrier for holes is 1.12 eV above one group's measured value. Nitrogen moves the valence edge, and this design may miss by another amount.", "quench_ps": 13.8, "partly_crystallised": false, "strongest_bragg_peak_of_the_cations": 0.226, "barriers_ev": {"electrons": null, "holes": 0.168}, "r2scan_gap_at_one_k_point_ev": 1.029, "largest_force_left_ev_angstrom": 0.044, "structure_from_learned_potential": {"lattice_angstrom": [[9.567, 5.524, 0.0], [-9.567, 5.524, 0.0], [0.0, 0.0, 48.18]], "sites_fractional": [["Ga", 0.0025, 0.5054, 0.5868], ["Ga", 0.169, 0.8358, 0.5805], ["Ga", 0.995, 1.0, 0.5811], ["Ga", 0.171, 0.3389, 0.5876], ["Ga", 0.333, 0.6732, 0.5818], ["Ga", 0.3328, 0.1676, 0.5786], ["Ga", 0.5043, 0.5059, 0.5798], ["Ga", 0.6633, 0.8338, 0.5808], ["Ga", 0.5031, 0.0073, 0.5828], ["Ga", 0.6645, 0.3333, 0.5808], ["Ga", 0.8333, 0.6696, 0.579], ["Ga", 0.832, 0.1732, 0.5867], ["N", 0.1646, 0.6669, 0.5689], ["N", 0.3342, 0.0021, 0.5677], ["N", 0.1642, 0.1709, 0.5702], ["N", 0.3329, 0.5025, 0.5705], ["N", 0.4987, 0.8376, 0.5684], ["N", 0.5002, 0.3365, 0.568], ["N", 0.667, 0.6704, 0.5671], ["N", 0.8308, 0.0052, 0.5699], ["N", 0.6705, 0.1716, 0.5687], ["N", 0.8338, 0.4996, 0.5695], ["N", 0.0022, 0.8378, 0.568], ["N", 0.004, 0.337, 0.5721], ["Ga", 0.1655, 0.6655, 0.5286], ["Ga", 0.334, 0.9996, 0.5277], ["Ga", 0.1656, 0.1682, 0.5288], ["Ga", 0.3317, 0.4994, 0.529], ["Ga", 0.4996, 0.8339, 0.5283], ["Ga", 0.5009, 0.3339, 0.5275], ["Ga", 0.6667, 0.6675, 0.5272], ["Ga", 0.8327, 0.0017, 0.5289], ["Ga", 0.6679, 0.1668, 0.5285], ["Ga", 0.8345, 0.4992, 0.5287], ["Ga", 0.0009, 0.8344, 0.5277], ["Ga", 0.0005, 0.3337, 0.5306], ["N", 0.0, 0.5, 0.5152], ["N", 0.1667, 0.8333, 0.5152], ["N", 0.0, 0.0, 0.5152], ["N", 0.1667, 0.3333, 0.5152], ["N", 0.3333, 0.6667, 0.5152], ["N", 0.3333, 0.1667, 0.5152], ["N", 0.5, 0.5, 0.5152], ["N", 0.6667, 0.8333, 0.5152], ["N", 0.5, 0.0, 0.5152], ["N", 0.6667, 0.3333, 0.5152], ["N", 0.8333, 0.6667, 0.5152], ["N", 0.8333, 0.1667, 0.5152], ["Ga", 0.0, 0.5, 0.4745], ["Ga", 0.1667, 0.8333, 0.4745], ["Ga", 0.0, 0.0, 0.4745], ["Ga", 0.1667, 0.3333, 0.4745], ["Ga", 0.3333, 0.6667, 0.4745], ["Ga", 0.3333, 0.1667, 0.4745], ["Ga", 0.5, 0.5, 0.4745], ["Ga", 0.6667, 0.8333, 0.4745], ["Ga", 0.5, 0.0, 0.4745], ["Ga", 0.6667, 0.3333, 0.4745], ["Ga", 0.8333, 0.6667, 0.4745], ["Ga", 0.8333, 0.1667, 0.4745], ["N", 0.1667, 0.6667, 0.4613], ["N", 0.3333, 1.0, 0.4613], ["N", 0.1667, 0.1667, 0.4613], ["N", 0.3333, 0.5, 0.4613], ["N", 0.5, 0.8333, 0.4613], ["N", 0.5, 0.3333, 0.4613], ["N", 0.6667, 0.6667, 0.4613], ["N", 0.8333, 1.0, 0.4613], ["N", 0.6667, 0.1667, 0.4613], ["N", 0.8333, 0.5, 0.4613], ["N", 0.0, 0.8333, 0.4613], ["N", 1.0, 0.3333, 0.4613], ["Ga", 0.1667, 0.6667, 0.4206], ["Ga", 0.3333, 1.0, 0.4206], ["Ga", 0.1667, 0.1667, 0.4206], ["Ga", 0.3333, 0.5, 0.4206], ["Ga", 0.5, 0.8333, 0.4206], ["Ga", 0.5, 0.3333, 0.4206], ["Ga", 0.6667, 0.6667, 0.4206], ["Ga", 0.8333, 1.0, 0.4206], ["Ga", 0.6667, 0.1667, 0.4206], ["Ga", 0.8333, 0.5, 0.4206], ["Ga", 0.0, 0.8333, 0.4206], ["Ga", 1.0, 0.3333, 0.4206], ["N", 0.0, 0.5, 0.4073], ["N", 0.1667, 0.8333, 0.4073], ["N", 0.0, 0.0, 0.4073], ["N", 0.1667, 0.3333, 0.4073], ["N", 0.3333, 0.6667, 0.4073], ["N", 0.3333, 0.1667, 0.4073], ["N", 0.5, 0.5, 0.4073], ["N", 0.6667, 0.8333, 0.4073], ["N", 0.5, 0.0, 0.4073], ["N", 0.6667, 0.3333, 0.4073], ["N", 0.8333, 0.6667, 0.4073], ["N", 0.8333, 0.1667, 0.4073], ["Ga", 0.0, 0.5, 0.3667], ["Ga", 0.1667, 0.8333, 0.3667], ["Ga", 0.0, 0.0, 0.3667], ["Ga", 0.1667, 0.3333, 0.3667], ["Ga", 0.3333, 0.6667, 0.3667], ["Ga", 0.3333, 0.1667, 0.3667], ["Ga", 0.5, 0.5, 0.3667], ["Ga", 0.6667, 0.8333, 0.3667], ["Ga", 0.5, 0.0, 0.3667], ["Ga", 0.6667, 0.3333, 0.3667], ["Ga", 0.8333, 0.6667, 0.3667], ["Ga", 0.8333, 0.1667, 0.3667], ["N", 0.1667, 0.6667, 0.3534], ["N", 0.3333, 1.0, 0.3534], ["N", 0.1667, 0.1667, 0.3534], ["N", 0.3333, 0.5, 0.3534], ["N", 0.5, 0.8333, 0.3534], ["N", 0.5, 0.3333, 0.3534], ["N", 0.6667, 0.6667, 0.3534], ["N", 0.8333, 1.0, 0.3534], ["N", 0.6667, 0.1667, 0.3534], ["N", 0.8333, 0.5, 0.3534], ["N", 0.0, 0.8333, 0.3534], ["N", 1.0, 0.3333, 0.3534], ["H", 0.3333, 1.0, 0.3323], ["H", 0.1667, 0.1667, 0.3323], ["H", 0.3333, 0.5, 0.3323], ["H", 0.5, 0.8333, 0.3323], ["H", 0.6667, 0.6667, 0.3323], ["H", 0.6667, 0.1667, 0.3323], ["H", 0.8333, 0.5, 0.3323], ["H", 0.0, 0.8333, 0.3323], ["H", 1.0, 0.3333, 0.3323], ["Ga", 0.0011, 0.499, 0.0026], ["Ga", 0.1645, 0.8286, 0.0002], ["Ga", 0.0044, 0.0008, 0.9969], ["Ga", 0.1731, 0.3355, 0.0031], ["Ga", 0.3388, 0.6648, 0.0072], ["Ga", 0.3356, 0.1719, 0.0012], ["Ga", 0.5121, 0.5078, 0.996], ["Ga", 0.6742, 0.8375, 0.9963], ["Ga", 0.4958, 0.9995, 0.9985], ["Ga", 0.6687, 0.3332, 0.0018], ["Ga", 0.8351, 0.6655, 0.9995], ["Ga", 0.8351, 0.1631, 0.999], ["N", 0.1701, 0.6648, 0.0139], ["N", 0.3316, 0.9991, 0.0124], ["N", 0.1677, 0.1662, 0.0138], ["N", 0.3419, 0.5009, 0.0144], ["N", 0.503, 0.8369, 0.0119], ["N", 0.5035, 0.3371, 0.0134], ["N", 0.6716, 0.6721, 0.0131], ["N", 0.8385, 0.001, 0.0125], ["N", 0.6658, 0.1609, 0.0121], ["N", 0.8362, 0.4992, 0.0145], ["N", 0.0025, 0.8333, 0.0131], ["N", 0.0005, 0.3316, 0.0136], ["Ga", 0.166, 0.6668, 0.0551], ["Ga", 0.3333, 0.0001, 0.0536], ["Ga", 0.1657, 0.1648, 0.0541], ["Ga", 0.3355, 0.4987, 0.055], ["Ga", 0.5036, 0.8362, 0.054], ["Ga", 0.5004, 0.3349, 0.0537], ["Ga", 0.667, 0.6673, 0.053], ["Ga", 0.8344, 0.9996, 0.0529], ["Ga", 0.6671, 0.1658, 0.0535], ["Ga", 0.8331, 0.5008, 0.0546], ["Ga", 0.9993, 0.8336, 0.0534], ["Ga", 0.9992, 0.3321, 0.0543], ["N", 0.0, 0.5, 0.0672], ["N", 0.1667, 0.8333, 0.0672], ["N", 0.0, 0.0, 0.0672], ["N", 0.1667, 0.3333, 0.0672], ["N", 0.3333, 0.6667, 0.0672], ["N", 0.3333, 0.1667, 0.0672], ["N", 0.5, 0.5, 0.0672], ["N", 0.6667, 0.8333, 0.0672], ["N", 0.5, 0.0, 0.0672], ["N", 0.6667, 0.3333, 0.0672], ["N", 0.8333, 0.6667, 0.0672], ["N", 0.8333, 0.1667, 0.0672], ["Ga", 0.0, 0.5, 0.1078], ["Ga", 0.1667, 0.8333, 0.1078], ["Ga", 0.0, 0.0, 0.1078], ["Ga", 0.1667, 0.3333, 0.1078], ["Ga", 0.3333, 0.6667, 0.1078], ["Ga", 0.3333, 0.1667, 0.1078], ["Ga", 0.5, 0.5, 0.1078], ["Ga", 0.6667, 0.8333, 0.1078], ["Ga", 0.5, 0.0, 0.1078], ["Ga", 0.6667, 0.3333, 0.1078], ["Ga", 0.8333, 0.6667, 0.1078], ["Ga", 0.8333, 0.1667, 0.1078], ["N", 0.1667, 0.6667, 0.1211], ["N", 0.3333, 1.0, 0.1211], ["N", 0.1667, 0.1667, 0.1211], ["N", 0.3333, 0.5, 0.1211], ["N", 0.5, 0.8333, 0.1211], ["N", 0.5, 0.3333, 0.1211], ["N", 0.6667, 0.6667, 0.1211], ["N", 0.8333, 1.0, 0.1211], ["N", 0.6667, 0.1667, 0.1211], ["N", 0.8333, 0.5, 0.1211], ["N", 0.0, 0.8333, 0.1211], ["N", 1.0, 0.3333, 0.1211], ["Ga", 0.1667, 0.6667, 0.1617], ["Ga", 0.3333, 1.0, 0.1617], ["Ga", 0.1667, 0.1667, 0.1617], ["Ga", 0.3333, 0.5, 0.1617], ["Ga", 0.5, 0.8333, 0.1617], ["Ga", 0.5, 0.3333, 0.1617], ["Ga", 0.6667, 0.6667, 0.1617], ["Ga", 0.8333, 1.0, 0.1617], ["Ga", 0.6667, 0.1667, 0.1617], ["Ga", 0.8333, 0.5, 0.1617], ["Ga", 0.0, 0.8333, 0.1617], ["Ga", 1.0, 0.3333, 0.1617], ["N", 0.0, 0.5, 0.175], ["N", 0.1667, 0.8333, 0.175], ["N", 0.0, 0.0, 0.175], ["N", 0.1667, 0.3333, 0.175], ["N", 0.3333, 0.6667, 0.175], ["N", 0.3333, 0.1667, 0.175], ["N", 0.5, 0.5, 0.175], ["N", 0.6667, 0.8333, 0.175], ["N", 0.5, 0.0, 0.175], ["N", 0.6667, 0.3333, 0.175], ["N", 0.8333, 0.6667, 0.175], ["N", 0.8333, 0.1667, 0.175], ["Ga", 0.0, 0.5, 0.2156], ["Ga", 0.1667, 0.8333, 0.2156], ["Ga", 0.0, 0.0, 0.2156], ["Ga", 0.1667, 0.3333, 0.2156], ["Ga", 0.3333, 0.6667, 0.2156], ["Ga", 0.3333, 0.1667, 0.2156], ["Ga", 0.5, 0.5, 0.2156], ["Ga", 0.6667, 0.8333, 0.2156], ["Ga", 0.5, 0.0, 0.2156], ["Ga", 0.6667, 0.3333, 0.2156], ["Ga", 0.8333, 0.6667, 0.2156], ["Ga", 0.8333, 0.1667, 0.2156], ["N", 0.1667, 0.6667, 0.2289], ["N", 0.3333, 1.0, 0.2289], ["N", 0.1667, 0.1667, 0.2289], ["N", 0.3333, 0.5, 0.2289], ["N", 0.5, 0.8333, 0.2289], ["N", 0.5, 0.3333, 0.2289], ["N", 0.6667, 0.6667, 0.2289], ["N", 0.8333, 1.0, 0.2289], ["N", 0.6667, 0.1667, 0.2289], ["N", 0.8333, 0.5, 0.2289], ["N", 0.0, 0.8333, 0.2289], ["N", 1.0, 0.3333, 0.2289], ["H", 0.3333, 1.0, 0.2501], ["H", 0.1667, 0.1667, 0.2501], ["H", 0.3333, 0.5, 0.2501], ["H", 0.5, 0.8333, 0.2501], ["H", 0.6667, 0.6667, 0.2501], ["H", 0.6667, 0.1667, 0.2501], ["H", 0.8333, 0.5, 0.2501], ["H", 0.0, 0.8333, 0.2501], ["H", 1.0, 0.3333, 0.2501], ["Al", 0.2344, 0.3182, 0.6716], ["Al", 0.8562, 0.2848, 0.7511], ["O", 0.6625, 0.7891, 0.7189], ["Al", 0.8115, 0.0682, 0.8043], ["N", 0.724, 0.2191, 0.871], ["Mg", 0.8117, 0.9875, 0.6362], ["Mg", 0.5242, 0.3284, 0.7488], ["Mg", 0.6409, 0.6126, 0.7869], ["Al", 0.4172, 0.7673, 0.889], ["Al", 0.7791, 0.5502, 0.6972], ["Mg", 0.7795, 0.0388, 0.8668], ["O", 0.2156, 0.9715, 0.9226], ["N", 0.9524, 0.6051, 0.7108], ["O", 0.9223, 0.1359, 0.9], ["O", 0.4931, 0.6604, 0.8846], ["O", 0.1742, 0.8445, 0.6193], ["N", 0.402, 0.3223, 0.6669], ["N", 0.5016, 0.5435, 0.8232], ["Al", 0.5489, 0.0913, 0.8837], ["Mg", 0.179, 0.6858, 0.64], ["Mg", 0.2909, 0.1071, 0.8898], ["Mg", 0.4138, 0.4824, 0.8622], ["Mg", 0.6647, 0.5114, 0.8349], ["Mg", 0.9976, 0.8165, 0.9447], ["O", 0.4719, 0.458, 0.7666], ["N", 0.8363, 0.6907, 0.8199], ["Mg", 0.8202, 0.5051, 0.6341], ["Al", 0.4179, 0.9262, 0.6878], ["O", 0.511, 0.2017, 0.9059], ["Mg", 0.538, 0.8757, 0.938], ["Al", 0.2695, 0.8618, 0.849], ["Al", 0.0373, 0.2241, 0.7091], ["O", 0.5219, 0.0287, 0.717], ["Mg", 0.9989, 0.822, 0.633], ["Mg", 0.3439, 0.3806, 0.9432], ["N", 0.1852, 0.3647, 0.8631], ["Mg", 0.9308, 0.83, 0.7875], ["O", 0.639, 0.326, 0.6218], ["Mg", 0.9504, 0.8592, 0.8492], ["O", 0.18, 0.3644, 0.9651], ["O", 0.3686, 0.6002, 0.7288], ["Mg", 0.8633, 0.0132, 0.9388], ["Al", 0.1882, 0.1011, 0.9408], ["O", 0.1109, 0.2276, 0.7412], ["Mg", 0.2144, 0.4297, 0.7472], ["Al", 0.3612, 0.4373, 0.798], ["Al", 0.5184, 0.3051, 0.6921], ["Mg", 0.687, 0.6728, 0.6402], ["O", 0.7601, 0.3842, 0.7567], ["N", 0.1588, 0.4128, 0.6913], ["O", 0.3256, 0.9478, 0.8171], ["O", 0.3391, 0.6827, 0.6209], ["O", 0.5895, 0.7607, 0.781], ["O", 0.7356, 0.5535, 0.6633], ["Al", 0.2493, 0.0742, 0.6984], ["O", 0.1884, 0.9217, 0.7201], ["O", 0.3419, 0.0263, 0.6737], ["N", 0.8324, 0.6458, 0.9606], ["Al", 0.9726, 0.6417, 0.8218], ["O", 0.5061, 0.1696, 0.7754], ["O", 0.8693, 0.1805, 0.9598], ["O", 0.8333, 0.6745, 0.6167], ["O", 0.7989, 0.7052, 0.7593], ["O", 0.0058, 0.495, 0.8283], ["O", 0.6999, 0.369, 0.8181], ["Mg", 0.0948, 0.124, 0.7743], ["Al", 0.2957, 0.8854, 0.9393], ["N", 0.8199, 0.1743, 0.627], ["Mg", 0.2065, 0.8452, 0.7841], ["Mg", 0.2497, 0.0844, 0.815], ["O", 0.5161, 0.5018, 0.6192], ["O", 0.6818, 0.331, 0.9636], ["O", 0.3755, 0.8679, 0.7673], ["O", 0.9909, 0.4809, 0.9624], ["Al", 0.1146, 0.2148, 0.8378], ["N", 0.5065, 0.0203, 0.6212], ["O", 0.0425, 0.8279, 0.6715], ["O", 0.8841, 0.989, 0.7823], ["O", 0.069, 0.3951, 0.9178], ["Mg", 0.1588, 0.1463, 0.633], ["N", 0.5213, 0.5275, 0.9576], ["Mg", 0.0789, 0.5038, 0.7883], ["N", 0.683, 0.8486, 0.9574], ["Mg", 0.003, 0.4533, 0.7086], ["N", 0.0026, 0.5172, 0.6261], ["O", 0.0378, 0.6614, 0.7858], ["O", 0.4637, 0.9964, 0.9577], ["O", 0.8375, 0.4464, 0.9149], ["Al", 0.6775, 0.119, 0.6969], ["N", 0.1105, 0.1295, 0.6849], ["N", 0.8575, 0.2171, 0.7137], ["O", 0.4672, 0.655, 0.6717], ["O", 0.3957, 0.1918, 0.7193], ["Al", 0.6707, 0.6952, 0.884], ["N", 0.1877, 0.3418, 0.6303], ["O", 0.339, 0.177, 0.6178], ["O", 0.3727, 0.0045, 0.8707], ["O", 0.1294, 0.9687, 0.7836], ["Mg", 0.8267, 0.3039, 0.8346], ["O", 0.0851, 0.7734, 0.8465], ["Mg", 0.1693, 0.5299, 0.8506], ["O", 0.3081, 0.7277, 0.8588], ["O", 0.0305, 0.4331, 0.7499], ["N", 0.595, 0.9563, 0.6731], ["Al", 0.6533, 0.1685, 0.6384], ["Mg", 0.0058, 0.346, 0.6383], ["O", 0.3422, 0.1914, 0.9624], ["Al", 0.8239, 0.4827, 0.9496], ["Al", 0.3122, 0.6069, 0.6944], ["Al", 0.4813, 0.3364, 0.6332], ["Al", 0.6869, 0.6828, 0.9472], ["Mg", 0.6092, 0.7693, 0.8249], ["Al", 0.6796, 0.2822, 0.7869], ["Mg", 0.3723, 0.5378, 0.6358], ["Mg", 0.5085, 0.8517, 0.6353], ["Mg", 0.3959, 0.0293, 0.7439], ["Mg", 0.8663, 0.2896, 0.9021], ["N", 0.2222, 0.2551, 0.8055], ["N", 0.2605, 0.74, 0.6846], ["Mg", 0.9532, 0.9228, 0.6858], ["Mg", 0.5473, 0.5836, 0.7296], ["O", 0.1254, 0.0607, 0.8499], ["N", 0.0224, 0.0009, 0.958], ["O", 0.6457, 0.9656, 0.8215], ["N", 0.3266, 0.7552, 0.9222], ["O", 0.9251, 0.152, 0.8337], ["Al", 0.1102, 0.2731, 0.8968], ["Mg", 0.8902, 0.5906, 0.7524], ["Mg", 0.1408, 0.5942, 0.9325], ["Mg", 0.7423, 0.854, 0.755], ["O", 0.7797, 0.8478, 0.6664], ["N", 0.6174, 0.4551, 0.7152], ["Mg", 0.3355, 0.0103, 0.634], ["Mg", 0.5025, 0.9898, 0.798], ["Mg", 0.5104, 0.1973, 0.9459], ["O", 0.9885, 0.9898, 0.6207], ["O", 0.6266, 0.5155, 0.8747], ["O", 0.7685, 0.7447, 0.9141], ["O", 0.7587, 0.839, 0.86], ["Mg", 0.6736, 0.3784, 0.8906], ["Al", 0.1105, 0.7667, 0.6982], ["Mg", 0.4096, 0.7119, 0.7646], ["N", 0.7931, 0.2024, 0.7858], ["Al", 0.6262, 0.8158, 0.6853], ["O", 0.6402, 0.2353, 0.6745], ["O", 0.2688, 0.5283, 0.7847], ["N", 0.2326, 0.2316, 0.9134], ["Al", 0.0209, 0.3362, 0.9529], ["O", 0.653, 0.8176, 0.619], ["O", 0.1533, 0.7876, 0.9619], ["O", 0.5674, 0.9429, 0.8949]]}, "structure_after_r2scan": {"lattice_angstrom": [[9.567, 5.524, 0.0], [-9.567, 5.524, 0.0], [0.0, 0.0, 48.18]], "sites_fractional": [["Ga", 0.0023, 0.5032, 0.5869], ["Ga", 0.169, 0.8342, 0.5807], ["Ga", 0.9948, 0.998, 0.5812], ["Ga", 0.1706, 0.3365, 0.5879], ["Ga", 0.3326, 0.6711, 0.582], ["Ga", 0.333, 0.1661, 0.5788], ["Ga", 0.5039, 0.5038, 0.58], ["Ga", 0.6631, 0.8317, 0.5809], ["Ga", 0.5033, 0.0053, 0.5829], ["Ga", 0.6641, 0.3314, 0.581], ["Ga", 0.8332, 0.6676, 0.5792], ["Ga", 0.8321, 0.1716, 0.5868], ["N", 0.1648, 0.6657, 0.569], ["N", 0.3343, 0.0008, 0.5678], ["N", 0.1643, 0.1688, 0.5701], ["N", 0.333, 0.5009, 0.5704], ["N", 0.4985, 0.8355, 0.5685], ["N", 0.5002, 0.335, 0.568], ["N", 0.6669, 0.6684, 0.5672], ["N", 0.8307, 0.0033, 0.5699], ["N", 0.6704, 0.1703, 0.5688], ["N", 0.8332, 0.4979, 0.5695], ["N", 0.0021, 0.836, 0.5681], ["N", 0.0039, 0.3352, 0.572], ["Ga", 0.1656, 0.6654, 0.5287], ["Ga", 0.334, 0.9994, 0.5279], ["Ga", 0.1656, 0.1681, 0.5289], ["Ga", 0.3316, 0.4993, 0.5292], ["Ga", 0.4994, 0.8338, 0.5284], ["Ga", 0.5009, 0.3339, 0.5276], ["Ga", 0.6667, 0.6673, 0.5274], ["Ga", 0.8327, 0.0017, 0.529], ["Ga", 0.668, 0.1668, 0.5287], ["Ga", 0.8344, 0.4989, 0.5288], ["Ga", 0.0009, 0.8343, 0.5279], ["Ga", 0.0005, 0.3335, 0.5307], ["N", 0.0, 0.5, 0.5152], ["N", 0.1667, 0.8333, 0.5152], ["N", 0.0, 0.0, 0.5152], ["N", 0.1667, 0.3333, 0.5152], ["N", 0.3333, 0.6667, 0.5152], ["N", 0.3333, 0.1667, 0.5152], ["N", 0.5, 0.5, 0.5152], ["N", 0.6667, 0.8333, 0.5152], ["N", 0.5, 0.0, 0.5152], ["N", 0.6667, 0.3333, 0.5152], ["N", 0.8333, 0.6667, 0.5152], ["N", 0.8333, 0.1667, 0.5152], ["Ga", 0.0, 0.5, 0.4745], ["Ga", 0.1667, 0.8333, 0.4745], ["Ga", 0.0, 0.0, 0.4745], ["Ga", 0.1667, 0.3333, 0.4745], ["Ga", 0.3333, 0.6667, 0.4745], ["Ga", 0.3333, 0.1667, 0.4745], ["Ga", 0.5, 0.5, 0.4745], ["Ga", 0.6667, 0.8333, 0.4745], ["Ga", 0.5, 0.0, 0.4745], ["Ga", 0.6667, 0.3333, 0.4745], ["Ga", 0.8333, 0.6667, 0.4745], ["Ga", 0.8333, 0.1667, 0.4745], ["N", 0.1667, 0.6667, 0.4613], ["N", 0.3333, 1.0, 0.4613], ["N", 0.1667, 0.1667, 0.4613], ["N", 0.3333, 0.5, 0.4613], ["N", 0.5, 0.8333, 0.4613], ["N", 0.5, 0.3333, 0.4613], ["N", 0.6667, 0.6667, 0.4613], ["N", 0.8333, 1.0, 0.4613], ["N", 0.6667, 0.1667, 0.4613], ["N", 0.8333, 0.5, 0.4613], ["N", 0.0, 0.8333, 0.4613], ["N", 1.0, 0.3333, 0.4613], ["Ga", 0.1667, 0.6667, 0.4206], ["Ga", 0.3333, 1.0, 0.4206], ["Ga", 0.1667, 0.1667, 0.4206], ["Ga", 0.3333, 0.5, 0.4206], ["Ga", 0.5, 0.8333, 0.4206], ["Ga", 0.5, 0.3333, 0.4206], ["Ga", 0.6667, 0.6667, 0.4206], ["Ga", 0.8333, 1.0, 0.4206], ["Ga", 0.6667, 0.1667, 0.4206], ["Ga", 0.8333, 0.5, 0.4206], ["Ga", 0.0, 0.8333, 0.4206], ["Ga", 1.0, 0.3333, 0.4206], ["N", 0.0, 0.5, 0.4073], ["N", 0.1667, 0.8333, 0.4073], ["N", 0.0, 0.0, 0.4073], ["N", 0.1667, 0.3333, 0.4073], ["N", 0.3333, 0.6667, 0.4073], ["N", 0.3333, 0.1667, 0.4073], ["N", 0.5, 0.5, 0.4073], ["N", 0.6667, 0.8333, 0.4073], ["N", 0.5, 0.0, 0.4073], ["N", 0.6667, 0.3333, 0.4073], ["N", 0.8333, 0.6667, 0.4073], ["N", 0.8333, 0.1667, 0.4073], ["Ga", 0.0, 0.5, 0.3667], ["Ga", 0.1667, 0.8333, 0.3667], ["Ga", 0.0, 0.0, 0.3667], ["Ga", 0.1667, 0.3333, 0.3667], ["Ga", 0.3333, 0.6667, 0.3667], ["Ga", 0.3333, 0.1667, 0.3667], ["Ga", 0.5, 0.5, 0.3667], ["Ga", 0.6667, 0.8333, 0.3667], ["Ga", 0.5, 0.0, 0.3667], ["Ga", 0.6667, 0.3333, 0.3667], ["Ga", 0.8333, 0.6667, 0.3667], ["Ga", 0.8333, 0.1667, 0.3667], ["N", 0.1667, 0.6667, 0.3534], ["N", 0.3333, 1.0, 0.3534], ["N", 0.1667, 0.1667, 0.3534], ["N", 0.3333, 0.5, 0.3534], ["N", 0.5, 0.8333, 0.3534], ["N", 0.5, 0.3333, 0.3534], ["N", 0.6667, 0.6667, 0.3534], ["N", 0.8333, 1.0, 0.3534], ["N", 0.6667, 0.1667, 0.3534], ["N", 0.8333, 0.5, 0.3534], ["N", 0.0, 0.8333, 0.3534], ["N", 1.0, 0.3333, 0.3534], ["H", 0.3333, 1.0, 0.3323], ["H", 0.1667, 0.1667, 0.3323], ["H", 0.3333, 0.5, 0.3323], ["H", 0.5, 0.8333, 0.3323], ["H", 0.6667, 0.6667, 0.3323], ["H", 0.6667, 0.1667, 0.3323], ["H", 0.8333, 0.5, 0.3323], ["H", 0.0, 0.8333, 0.3323], ["H", 1.0, 0.3333, 0.3323], ["Ga", 0.9985, 0.498, 0.0022], ["Ga", 0.1621, 0.8278, 0.0003], ["Ga", 0.0015, 0.9995, 0.9969], ["Ga", 0.1702, 0.3347, 0.0027], ["Ga", 0.3364, 0.6632, 0.0064], ["Ga", 0.3325, 0.1705, 0.0009], ["Ga", 0.5087, 0.5065, 0.9957], ["Ga", 0.6714, 0.8362, 0.9962], ["Ga", 0.4925, 0.9977, 0.9983], ["Ga", 0.6662, 0.3322, 0.0016], ["Ga", 0.8324, 0.6642, 0.9991], ["Ga", 0.8323, 0.1616, 0.9992], ["N", 0.1677, 0.6633, 0.0138], ["N", 0.3293, 0.9984, 0.0126], ["N", 0.1654, 0.1658, 0.0138], ["N", 0.3391, 0.4995, 0.0143], ["N", 0.5004, 0.8358, 0.0119], ["N", 0.501, 0.3355, 0.0133], ["N", 0.6692, 0.6705, 0.013], ["N", 0.8359, 0.9999, 0.0127], ["N", 0.6632, 0.1599, 0.0121], ["N", 0.834, 0.4981, 0.0143], ["N", 0.9998, 0.8318, 0.0131], ["N", 0.9981, 0.331, 0.0137], ["Ga", 0.1658, 0.6666, 0.0548], ["Ga", 0.333, 0.0001, 0.0535], ["Ga", 0.1655, 0.165, 0.0539], ["Ga", 0.3353, 0.4986, 0.0547], ["Ga", 0.503, 0.8359, 0.0537], ["Ga", 0.5001, 0.3348, 0.0535], ["Ga", 0.6668, 0.6672, 0.0528], ["Ga", 0.8341, 0.9994, 0.0529], ["Ga", 0.6666, 0.1656, 0.0533], ["Ga", 0.8329, 0.5007, 0.0543], ["Ga", 0.9988, 0.8334, 0.0532], ["Ga", 0.999, 0.3322, 0.0541], ["N", 0.0, 0.5, 0.0672], ["N", 0.1667, 0.8333, 0.0672], ["N", 0.0, 0.0, 0.0672], ["N", 0.1667, 0.3333, 0.0672], ["N", 0.3333, 0.6667, 0.0672], ["N", 0.3333, 0.1667, 0.0672], ["N", 0.5, 0.5, 0.0672], ["N", 0.6667, 0.8333, 0.0672], ["N", 0.5, 0.0, 0.0672], ["N", 0.6667, 0.3333, 0.0672], ["N", 0.8333, 0.6667, 0.0672], ["N", 0.8333, 0.1667, 0.0672], ["Ga", 0.0, 0.5, 0.1078], ["Ga", 0.1667, 0.8333, 0.1078], ["Ga", 0.0, 0.0, 0.1078], ["Ga", 0.1667, 0.3333, 0.1078], ["Ga", 0.3333, 0.6667, 0.1078], ["Ga", 0.3333, 0.1667, 0.1078], ["Ga", 0.5, 0.5, 0.1078], ["Ga", 0.6667, 0.8333, 0.1078], ["Ga", 0.5, 0.0, 0.1078], ["Ga", 0.6667, 0.3333, 0.1078], ["Ga", 0.8333, 0.6667, 0.1078], ["Ga", 0.8333, 0.1667, 0.1078], ["N", 0.1667, 0.6667, 0.1211], ["N", 0.3333, 1.0, 0.1211], ["N", 0.1667, 0.1667, 0.1211], ["N", 0.3333, 0.5, 0.1211], ["N", 0.5, 0.8333, 0.1211], ["N", 0.5, 0.3333, 0.1211], ["N", 0.6667, 0.6667, 0.1211], ["N", 0.8333, 1.0, 0.1211], ["N", 0.6667, 0.1667, 0.1211], ["N", 0.8333, 0.5, 0.1211], ["N", 0.0, 0.8333, 0.1211], ["N", 1.0, 0.3333, 0.1211], ["Ga", 0.1667, 0.6667, 0.1617], ["Ga", 0.3333, 1.0, 0.1617], ["Ga", 0.1667, 0.1667, 0.1617], ["Ga", 0.3333, 0.5, 0.1617], ["Ga", 0.5, 0.8333, 0.1617], ["Ga", 0.5, 0.3333, 0.1617], ["Ga", 0.6667, 0.6667, 0.1617], ["Ga", 0.8333, 1.0, 0.1617], ["Ga", 0.6667, 0.1667, 0.1617], ["Ga", 0.8333, 0.5, 0.1617], ["Ga", 0.0, 0.8333, 0.1617], ["Ga", 1.0, 0.3333, 0.1617], ["N", 0.0, 0.5, 0.175], ["N", 0.1667, 0.8333, 0.175], ["N", 0.0, 0.0, 0.175], ["N", 0.1667, 0.3333, 0.175], ["N", 0.3333, 0.6667, 0.175], ["N", 0.3333, 0.1667, 0.175], ["N", 0.5, 0.5, 0.175], ["N", 0.6667, 0.8333, 0.175], ["N", 0.5, 0.0, 0.175], ["N", 0.6667, 0.3333, 0.175], ["N", 0.8333, 0.6667, 0.175], ["N", 0.8333, 0.1667, 0.175], ["Ga", 0.0, 0.5, 0.2156], ["Ga", 0.1667, 0.8333, 0.2156], ["Ga", 0.0, 0.0, 0.2156], ["Ga", 0.1667, 0.3333, 0.2156], ["Ga", 0.3333, 0.6667, 0.2156], ["Ga", 0.3333, 0.1667, 0.2156], ["Ga", 0.5, 0.5, 0.2156], ["Ga", 0.6667, 0.8333, 0.2156], ["Ga", 0.5, 0.0, 0.2156], ["Ga", 0.6667, 0.3333, 0.2156], ["Ga", 0.8333, 0.6667, 0.2156], ["Ga", 0.8333, 0.1667, 0.2156], ["N", 0.1667, 0.6667, 0.2289], ["N", 0.3333, 1.0, 0.2289], ["N", 0.1667, 0.1667, 0.2289], ["N", 0.3333, 0.5, 0.2289], ["N", 0.5, 0.8333, 0.2289], ["N", 0.5, 0.3333, 0.2289], ["N", 0.6667, 0.6667, 0.2289], ["N", 0.8333, 1.0, 0.2289], ["N", 0.6667, 0.1667, 0.2289], ["N", 0.8333, 0.5, 0.2289], ["N", 0.0, 0.8333, 0.2289], ["N", 1.0, 0.3333, 0.2289], ["H", 0.3333, 1.0, 0.2501], ["H", 0.1667, 0.1667, 0.2501], ["H", 0.3333, 0.5, 0.2501], ["H", 0.5, 0.8333, 0.2501], ["H", 0.6667, 0.6667, 0.2501], ["H", 0.6667, 0.1667, 0.2501], ["H", 0.8333, 0.5, 0.2501], ["H", 0.0, 0.8333, 0.2501], ["H", 1.0, 0.3333, 0.2501], ["Al", 0.232, 0.3114, 0.6723], ["Al", 0.8541, 0.2772, 0.7513], ["O", 0.6612, 0.7809, 0.7186], ["Al", 0.8062, 0.0618, 0.8045], ["N", 0.7163, 0.2106, 0.8706], ["Mg", 0.8098, 0.9838, 0.6367], ["Mg", 0.5206, 0.3188, 0.7489], ["Mg", 0.631, 0.5992, 0.7873], ["Al", 0.4085, 0.7593, 0.8892], ["Al", 0.774, 0.5436, 0.6972], ["Mg", 0.7708, 0.0298, 0.8676], ["O", 0.2032, 0.9622, 0.9223], ["N", 0.947, 0.5981, 0.7108], ["O", 0.9142, 0.1298, 0.9008], ["O", 0.4804, 0.6487, 0.8855], ["O", 0.174, 0.8427, 0.6194], ["N", 0.399, 0.3167, 0.667], ["N", 0.4924, 0.5343, 0.8236], ["Al", 0.5402, 0.0841, 0.8835], ["Mg", 0.1781, 0.6828, 0.6406], ["Mg", 0.2641, 0.0914, 0.8875], ["Mg", 0.4025, 0.4721, 0.8625], ["Mg", 0.6562, 0.5037, 0.8353], ["Mg", 0.9942, 0.8148, 0.9443], ["O", 0.4616, 0.4435, 0.7669], ["N", 0.8273, 0.6824, 0.8202], ["Mg", 0.82, 0.502, 0.6344], ["Al", 0.414, 0.9187, 0.688], ["O", 0.5085, 0.1943, 0.9064], ["Mg", 0.5312, 0.8698, 0.9378], ["Al", 0.2593, 0.852, 0.8495], ["Al", 0.0326, 0.216, 0.7092], ["O", 0.5167, 0.0214, 0.7171], ["Mg", 0.9985, 0.8199, 0.6333], ["Mg", 0.3384, 0.3785, 0.9423], ["N", 0.1748, 0.3551, 0.8632], ["Mg", 0.9193, 0.8191, 0.7877], ["O", 0.6388, 0.323, 0.6217], ["Mg", 0.9375, 0.8485, 0.8494], ["O", 0.1753, 0.3644, 0.9649], ["O", 0.3635, 0.5905, 0.7289], ["Mg", 0.8581, 0.0109, 0.9389], ["Al", 0.1834, 0.097, 0.9405], ["O", 0.1063, 0.2182, 0.7411], ["Mg", 0.2105, 0.4196, 0.7478], ["Al", 0.3519, 0.4248, 0.7986], ["Al", 0.5144, 0.2998, 0.6925], ["Mg", 0.6854, 0.6684, 0.6403], ["O", 0.7534, 0.3719, 0.7561], ["N", 0.1544, 0.4054, 0.6909], ["O", 0.3125, 0.933, 0.817], ["O", 0.3378, 0.6787, 0.6209], ["O", 0.5791, 0.7458, 0.7804], ["O", 0.7297, 0.5453, 0.6632], ["Al", 0.2452, 0.0657, 0.6983], ["O", 0.1845, 0.9136, 0.7201], ["O", 0.3383, 0.0186, 0.6737], ["N", 0.8271, 0.6434, 0.9602], ["Al", 0.9635, 0.6332, 0.8221], ["O", 0.5045, 0.1554, 0.7754], ["O", 0.8651, 0.1774, 0.9605], ["O", 0.8334, 0.6719, 0.6168], ["O", 0.789, 0.6932, 0.7595], ["O", 0.996, 0.4872, 0.8292], ["O", 0.6912, 0.3625, 0.8175], ["Mg", 0.0861, 0.1138, 0.7745], ["Al", 0.2886, 0.8807, 0.9391], ["N", 0.82, 0.172, 0.627], ["Mg", 0.1943, 0.8317, 0.7838], ["Mg", 0.2371, 0.0696, 0.8156], ["O", 0.5147, 0.4984, 0.6193], ["O", 0.6776, 0.3289, 0.9635], ["O", 0.3631, 0.8543, 0.7669], ["O", 0.9854, 0.4778, 0.9623], ["Al", 0.106, 0.2035, 0.8384], ["N", 0.5075, 0.0174, 0.6212], ["O", 0.0377, 0.8204, 0.6718], ["O", 0.8742, 0.9799, 0.782], ["O", 0.0612, 0.3894, 0.9175], ["Mg", 0.1586, 0.1425, 0.6334], ["N", 0.5138, 0.5272, 0.9575], ["Mg", 0.0648, 0.4871, 0.7888], ["N", 0.6787, 0.8462, 0.9575], ["Mg", 0.998, 0.4459, 0.7087], ["N", 0.0026, 0.5143, 0.6261], ["O", 0.0265, 0.6479, 0.786], ["O", 0.4571, 0.9914, 0.958], ["O", 0.832, 0.442, 0.9146], ["Al", 0.6732, 0.111, 0.6971], ["N", 0.1075, 0.122, 0.6847], ["N", 0.8528, 0.2068, 0.7141], ["O", 0.4631, 0.6483, 0.6719], ["O", 0.3906, 0.184, 0.7192], ["Al", 0.6585, 0.6859, 0.8839], ["N", 0.1868, 0.3377, 0.63], ["O", 0.3399, 0.175, 0.6178], ["O", 0.363, 0.9982, 0.8705], ["O", 0.1176, 0.9559, 0.7839], ["Mg", 0.8172, 0.2969, 0.8343], ["O", 0.075, 0.7642, 0.8472], ["Mg", 0.1586, 0.5206, 0.8513], ["O", 0.2986, 0.719, 0.8593], ["O", 0.0273, 0.4257, 0.7495], ["N", 0.5911, 0.9479, 0.6734], ["Al", 0.6536, 0.1669, 0.6384], ["Mg", 0.007, 0.3437, 0.6387], ["O", 0.3369, 0.1864, 0.9623], ["Al", 0.819, 0.4803, 0.949], ["Al", 0.3079, 0.5992, 0.6948], ["Al", 0.4821, 0.3343, 0.6336], ["Al", 0.6804, 0.6794, 0.9469], ["Mg", 0.5995, 0.7616, 0.8243], ["Al", 0.6772, 0.274, 0.7869], ["Mg", 0.3696, 0.5328, 0.6363], ["Mg", 0.5075, 0.8477, 0.6356], ["Mg", 0.3881, 0.0177, 0.7438], ["Mg", 0.8597, 0.2846, 0.9013], ["N", 0.2132, 0.242, 0.8063], ["N", 0.2567, 0.7325, 0.6848], ["Mg", 0.9478, 0.9141, 0.6869], ["Mg", 0.5446, 0.5762, 0.7304], ["O", 0.1208, 0.0517, 0.852], ["N", 0.0179, 0.9986, 0.9583], ["O", 0.635, 0.9575, 0.8192], ["N", 0.3201, 0.75, 0.9225], ["O", 0.9162, 0.1314, 0.8347], ["Al", 0.1018, 0.2659, 0.8969], ["Mg", 0.8806, 0.5796, 0.7524], ["Mg", 0.1352, 0.5877, 0.9319], ["Mg", 0.7334, 0.8435, 0.7552], ["O", 0.7772, 0.8418, 0.6664], ["N", 0.6138, 0.4482, 0.7155], ["Mg", 0.3363, 0.0082, 0.6341], ["Mg", 0.4882, 0.9782, 0.7976], ["Mg", 0.5058, 0.1928, 0.9458], ["O", 0.9876, 0.9871, 0.6206], ["O", 0.6175, 0.5072, 0.8752], ["O", 0.7586, 0.7393, 0.9137], ["O", 0.7442, 0.8292, 0.8598], ["Mg", 0.6655, 0.3701, 0.8906], ["Al", 0.1059, 0.7587, 0.6983], ["Mg", 0.3981, 0.6984, 0.7652], ["N", 0.8044, 0.2095, 0.7876], ["Al", 0.6226, 0.8079, 0.6854], ["O", 0.6374, 0.2276, 0.6744], ["O", 0.2578, 0.5151, 0.7854], ["N", 0.2254, 0.2259, 0.9132], ["Al", 0.0148, 0.3327, 0.9526], ["O", 0.6521, 0.8144, 0.6189], ["O", 0.1492, 0.7868, 0.9625], ["O", 0.559, 0.9352, 0.8945]]}, "definitions": "The barrier for holes is the channel's valence edge less the insulator's, and that for electrons is the insulator's conduction edge less the channel's. By our own rule, the glass's valence edge passes over one filled level for every 20 anions, which in oxides usually puts it 0.2 to 0.7 eV under the highest, and with nitrogen can put it further. Its conduction edge passes over up to as many empty levels that are spread over fewer than ten atoms.", "run_times": ["r²SCAN and HSE06 on the channel's crystal (4 atoms): 11 s on 16 vCPUs (Intel Xeon).", "melt, quench and vibrations of the glass with PET-MAD, 6 runs (133 atoms): 1,603 to 4,838 s each on 4 vCPUs (AMD EPYC, Intel Xeon).", "r²SCAN relaxation of the glass in the DFT code, 6 runs (133 atoms): 153 to 515 s each on 16 vCPUs (Intel Xeon).", "levels of the glass in the DFT code, once with HSE06 and twice with dielectric-dependent PBE0, 6 runs (133 atoms): 308 to 2,222 s each on 16 vCPUs (Intel Xeon).", "melt and quench of the insulator on the channel with PET-MAD, 10 runs (319 atoms): 1,259 to 1,819 s each on 16 vCPUs (AMD EPYC, Intel Xeon).", "r²SCAN relaxation of the stack in the DFT code, 10 runs (409 atoms): 436 to 784 s each on 16 vCPUs (Intel Xeon)."]}